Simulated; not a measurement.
{"formula": "ZnMn2O4", "space_group": "I4_1/amd", "property": "the electronic and static permittivities, Born charges and optical vibrations at Γ", "method": {"name": "the dielectric response, starting from the crystal as relaxed in HSE06+D3", "program": "our DFT code", "run_in": "HSE06+D3", "as_run": ["Our DFT code calculated the response to a field and the vibrations at Γ by perturbation theory in HSE06+D3, for the relaxed crystal, in its magnetic order and averaged over that order's domains. The force constants come from a coarser k-mesh than usual, on which soft polar vibrations come out too soft."], "by_quantity": ["birefringence: HSE06+D3, of the electrons alone, at long wavelengths; in size", "refractive index: HSE06+D3, of the electrons alone, at long wavelengths"], "in_general": "Perturbation theory gives the electronic permittivity and, except in most magnets, the Born charges. Where it can't take the ground state's functional, another stands in. Harmonic vibrations give the ions' part. Against measurements, r²SCAN's electronic permittivity was typically 5% off (HSE06's 2%), at worst 31% high or 66% low, and the top frequency 3%. Across 120 crystals, r²SCAN's static permittivity was typically 4% off below 20, and 21% above. Our DFT code gives the electrons' response and force constants. A repeat uses VASP. Our own scripts take slopes where runs give only forces or Berry phases, impose symmetry and sum rules, find the modes, and apply Gonze and Lee's formulas."}, "notes": ["Our DFT code calculated the response to a field and the vibrations at Γ by perturbation theory in HSE06+D3, for the relaxed crystal, in its magnetic order and averaged over that order's domains. The force constants come from a coarser k-mesh than usual, on which soft polar vibrations come out too soft."], "structure": {"origin_choice": 2, "cell": {"a": 5.675, "c": 9.213}, "sites": [["Zn", "4a", 0, 0.75, 0.125], ["Mn", "8d", 0, 0, 0.5], ["O", "16h", 0, 0.0249, 0.2549]], "relaxed_in": "HSE06+D3", "starting_structure": "a measured one from the Crystallography Open Database"}, "values": {"electronic_permittivity": 4.5, "static_permittivity": 10.7, "refractive_index": 2.121, "birefringence": 0.238, "lowest_optical_vibration_at_Γ_in_cm⁻¹": 132, "highest_vibration_at_Γ_without_the_longitudinal_shift_in_cm⁻¹": 707, "highest_vibration_at_Γ_with_the_longitudinal_shift_in_cm⁻¹": 752}, "notes_on_the_results": {"notes": ["Electronic permittivity ε∞, with the ions held: 4.83 in the plane of a and b and 3.84 along c, with a mean of 4.50. Well below the gap and above the vibrations, the mean gives a refractive index of 2.121, and the birefringence is 0.238, with the lower index for a field along c.", "Born charges in e, as means over directions: Zn +2.37, Mn +3.06 (principal values +2.31, +2.36 and +4.51), O −2.12 (principal values −2.50, −2.16 and −1.71).", "Static permittivity, with the ions free and the cell held: 10.4 in the plane of a and b and 11.3 along c, with a mean of 10.7. Of the 6.22 that the ions add to the mean, 2.25 comes from the vibration at 299 cm⁻¹ (kinetic energy 73% O and 23% Mn), 2.24 from that at 517 cm⁻¹ (67% O and 33% Mn) and 0.54 from that at 263 cm⁻¹ (45% Mn, 39% O and 16% Zn). The lowest vibration that adds 0.1 or more is at 132 cm⁻¹ (71% Mn, 17% O and 12% Zn), and adds 0.10. The polar vibrations' mean frequency, weighted by what each adds and taken over inverse squares, is 313 cm⁻¹.", "Optical vibrations at Γ, without the longitudinal shift, run from 132 to 707 cm⁻¹, and number 39. The lowest one's kinetic energy is 71% Mn, 17% O and 12% Zn, and the highest one's 100% O. With the field that a long polar wave brings, the highest frequency in any direction is 752 cm⁻¹, and that vibration's kinetic energy is 71% O and 28% Mn."]}, "run_times": {"this_calculation": ["Our DFT code, HSE06+D3 DFPT Γ-point phonons with their ground state (14 atoms, 3×3×3 k-mesh, spin-polarised): 28 min on 16 vCPUs (AMD EPYC).", "Our DFT code, HSE06 single point (14 atoms, 4×4×4 k-mesh, spin-polarised): 26 s on 16 vCPUs (AMD EPYC).", "Our DFT code, HSE06 DFPT permittivity and Born charges with their ground state (14 atoms, 4×4×4 k-mesh, spin-polarised): 6.7 min on 32 vCPUs (AMD EPYC).", "Together these used 11 vCPU-hours."]}}